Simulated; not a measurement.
{"material": "amorphous SiO₂/largely crystalline HfO₂ with an oxide layer of 75% Sn and 25% Ca", "family": "dipole layers between amorphous silica and largely crystalline hafnia", "design": {"dopant": "Ca", "codopant": "Sn", "share": 75}, "added_cations_1e14_per_cm2": {"Ca": 1.81, "Sn": 5.44}, "method": "Learned potentials made this structure. NEP89 quenched the two films, and PET-MAD relaxed them, and then, with every mass set to 25 u, melted the middle of the stack at 5000 K, held it at 3200 K for 4.5 ps, cooled it to 1400 K in 9 ps and then to 100 K, and relaxed it. r²SCAN at 500 eV (PAW, Γ point, dipole correction) then relaxed it for up to 12 steps, towards 0.12 eV/Å. Atoms tagged 0 stayed where the potentials put them, and those tagged 2 moved as one body. The undoped stacks' and crystalline oxides' values were calculated beforehand in the DFT code, with the same PAW files. A threshold shift is the vacuum step of a blank, which is the same stack with a layer of HfO₂, less this stack's.", "check_against_measurements": "This method missed its check: for six elements, differences between mean shifts were 0.32 V off, where 0.25 was allowed and predicting no change gives 0.44. That supports a large change's direction, and not its size. The other quantities are unchecked. No measured shift was compared for Ca. No measured shift was compared for Sn.", "limits": "There is no silicon channel, gate metal or fixed charge, and the layer was put at the interface by hand. The potentials have no explicit long-range electrostatics. PET-MAD's energies favour large dipoles more than r²SCAN's do, so it probably exaggerates differences between layers. The slab's free faces can set its gap. The melt's height is fixed by an assumed volume for each oxide, which the added thickness mostly repeats.", "note": "This is one small glass. Its step scatters from glass to glass by 0.6 to 1.2 V, depending on the layer, so only the mean of many is a prediction. A state's shares are as the DFT code divides it among the atoms, and another division would give other shares.", "zero_of_the_shifts": "The blank only adds HfO₂ to HfO₂, which should shift nothing, yet its vacuum step lies 0.26 ± 0.05 V from that of the stack with no layer, for an unknown cause. So the zero of these shifts is unsure by about that much, and those from the blank were mostly more negative than the measured ones. This layer's mean shift is negative from the blank and positive from the stack with no layer, so the calculation doesn't show which way it moves a threshold.", "threshold_shift_of_all_cells_V": {"mean": -0.205, "standard_error": 0.081, "cells": 120, "mean_from_the_stack_with_no_layer": 0.043}, "r2SCAN": {"vacuum_step_hafnia_less_silica_eV": -1.476, "slab_gap_eV": 2.909, "highest_filled_state_shares": {"Si": 0.0, "O": 0.95, "Hf": 0.05, "Sn": 0.0, "Ca": 0.0}, "lowest_empty_state_shares": {"Si": 0.02, "O": 0.6, "Hf": 0.04, "Sn": 0.32, "Ca": 0.01}, "threshold_shift_V": -0.606, "largest_force_left_eV_per_angstrom": 0.513, "dopants": {"Ca": {"effective_coordination_number": 4.9, "oxygen_bond_angstrom": 2.356, "share_of_its_oxygens_on_Si": 0.18, "share_of_its_oxygens_on_Hf": 0.82}, "Sn": {"effective_coordination_number": 4.59, "oxygen_bond_angstrom": 1.996, "share_of_its_oxygens_on_Si": 0.32, "share_of_its_oxygens_on_Hf": 0.64}}, "Si_O_Si_bridges": 42, "oxygens_on_one_Si": 13, "O_O_bonds": 0}, "structure_from_the_learned_potentials": {"cell_angstrom": [10.5, 10.5, 29.0], "elements": "Si Si Si O O Si O Si O O O O O Si O Si O Si O O O Si O O Si O O O O O Si Si Si O Si Si O Si O O O O Si O Si O O O O O Si Si O O O Si Si O O O Si O O Si O O O O O O O O Hf O O O Hf O O O O O O O O O O O Hf Hf O O O O Hf O Hf Hf Hf Hf Hf O O O O Hf O Hf O Hf Hf O O O O Hf O O Hf O Hf Hf Hf O O Hf Hf O Hf Hf O O O O Hf O O O O O O O O O O O Sn O Sn O Sn O O O Sn O O Ca O O O O Ca Sn Sn O", "tags": "1000001001111010101000100000111111001100000110100011111111101111011010001222122122122221111112211121212112121222112111222112211122122121112212211111111111111111111111", "positions_angstrom": [[4.511, 5.91, 11.72], [4.351, 6.326, 8.76], [2.448, 8.462, 7.911], [2.838, 4.144, 6.071], [7.627, 9.33, 5.213], [5.653, 1.527, 7.661], [5.285, 0.638, 8.922], [7.677, 0.293, 5.908], [6.146, 0.677, 6.341], [1.93, 4.526, 13.033], [8.638, 6.803, 12.574], [3.925, 6.411, 10.295], [3.631, 6.539, 12.889], [7.079, 5.138, 6.014], [5.512, 1.202, 12.059], [1.261, 4.443, 6.321], [1.974, 4.228, 10.287], [0.442, 7.311, 6.262], [4.604, 9.561, 10.882], [1.574, 8.473, 6.528], [0.241, 3.421, 5.52], [9.214, 2.897, 5.836], [7.777, 4.617, 11.239], [8.537, 1.519, 5.177], [8.112, 7.9, 5.844], [5.745, 7.101, 8.602], [7.882, 7.853, 7.464], [10.353, 6.924, 7.713], [9.924, 3.586, 10.12], [0.679, 0.172, 11.069], [0.107, 7.523, 9.213], [9.697, 10.209, 10.477], [7.632, 6.197, 11.458], [0.182, 6.102, 10.014], [7.291, 6.694, 8.454], [4.309, 4.074, 6.75], [8.841, 9.956, 11.797], [6.891, 1.775, 12.754], [3.362, 9.729, 8.259], [4.557, 2.524, 7.062], [8.149, 4.062, 5.452], [8.451, 0.153, 7.326], [8.473, 1.536, 8.194], [9.699, 8.774, 9.697], [4.055, 10.386, 9.567], [7.405, 5.312, 7.605], [1.544, 8.272, 9.233], [3.285, 7.091, 7.826], [7.002, 2.208, 8.264], [9.685, 7.836, 5.409], [3.493, 8.844, 19.121], [8.941, 3.547, 11.444], [7.92, 6.769, 9.937], [4.166, 4.271, 11.728], [9.778, 3.973, 12.751], [2.083, 0.838, 11.428], [4.653, 10.35, 12.358], [9.151, 0.938, 9.557], [7.628, 9.757, 18.022], [4.376, 4.826, 8.184], [2.587, 3.854, 11.72], [6.063, 6.363, 11.844], [2.034, 2.33, 12.052], [0.593, 4.58, 9.524], [0.984, 4.418, 7.941], [2.978, 0.97, 10.1], [8.665, 9.624, 15.384], [9.368, 2.627, 7.434], [0.091, 1.303, 14.136], [7.318, 6.586, 5.279], [1.026, 5.926, 5.683], [5.529, 4.662, 5.824], [0.721, 9.716, 19.618], [3.656, 6.443, 22.0], [6.144, 1.197, 23.759], [3.656, 9.943, 22.002], [6.477, 2.938, 19.725], [6.186, 6.444, 21.803], [0.939, 6.439, 21.824], [5.5, 6.283, 18.102], [6.143, 4.695, 23.757], [3.344, 1.189, 23.82], [2.137, 8.161, 19.916], [8.583, 8.191, 23.823], [0.898, 4.69, 23.78], [6.143, 8.2, 23.753], [8.913, 2.936, 22.008], [6.503, 8.491, 16.036], [4.004, 1.242, 18.078], [0.926, 6.427, 19.681], [4.709, 8.46, 20.172], [7.713, 4.478, 19.324], [5.062, 9.693, 13.772], [6.185, 9.95, 21.799], [2.195, 6.44, 23.403], [2.632, 10.319, 18.948], [3.172, 5.398, 14.648], [8.734, 8.468, 17.053], [10.031, 1.188, 22.303], [8.938, 5.085, 17.214], [7.436, 9.941, 23.387], [3.27, 7.813, 17.876], [0.94, 9.941, 21.822], [2.126, 3.4, 15.264], [2.316, 4.8, 19.53], [2.195, 2.939, 23.403], [3.843, 7.26, 15.245], [10.028, 4.688, 22.305], [7.294, 8.191, 20.118], [7.436, 6.441, 23.39], [2.195, 9.94, 23.404], [8.912, 9.939, 22.006], [7.391, 4.163, 16.55], [2.328, 2.542, 18.202], [6.188, 2.939, 21.8], [0.898, 3.029, 19.713], [10.22, 3.241, 18.072], [4.93, 1.279, 19.959], [7.436, 2.938, 23.389], [3.343, 8.19, 23.819], [4.774, 4.693, 22.284], [1.318, 4.106, 16.952], [6.857, 6.342, 19.679], [0.94, 2.935, 21.821], [3.659, 2.942, 22.004], [6.446, 9.899, 19.621], [6.012, 3.041, 15.756], [0.391, 5.846, 17.82], [4.773, 8.194, 22.281], [4.776, 1.193, 22.283], [4.758, 1.17, 16.186], [0.899, 8.192, 23.78], [8.582, 4.688, 23.821], [10.37, 4.718, 20.265], [10.029, 8.191, 22.305], [5.175, 4.735, 20.179], [0.068, 1.17, 20.038], [4.87, 9.748, 18.157], [0.9, 1.192, 23.78], [8.586, 1.187, 23.822], [10.292, 9.531, 17.858], [8.913, 6.44, 22.011], [3.342, 4.692, 23.818], [4.792, 4.442, 15.086], [9.027, 6.736, 15.775], [7.304, 1.433, 16.242], [0.554, 3.219, 14.029], [1.306, 6.467, 14.617], [4.059, 4.86, 18.503], [8.089, 2.18, 11.726], [9.988, 6.894, 14.051], [3.001, 5.217, 16.881], [8.206, 6.765, 18.136], [5.13, 3.132, 18.029], [9.429, 10.291, 13.656], [7.524, 1.302, 19.59], [10.209, 4.222, 15.656], [8.938, 1.154, 17.759], [10.186, 8.044, 20.184], [0.217, 8.735, 13.665], [6.542, 2.877, 13.838], [2.968, 10.49, 12.537], [2.581, 8.404, 13.807], [6.45, 10.378, 15.337], [4.882, 7.715, 16.788], [7.457, 0.501, 13.633]]}, "structure_after_r2SCAN": {"cell_angstrom": [10.5, 10.5, 29.0], "elements": "Si Si Si O O Si O Si O O O O O Si O Si O Si O O O Si O O Si O O O O O Si Si Si O Si Si O Si O O O O Si O Si O O O O O Si Si O O O Si Si O O O Si O O Si O O O O O O O O Hf O O O Hf O O O O O O O O O O O Hf Hf O O O O Hf O Hf Hf Hf Hf Hf O O O O Hf O Hf O Hf Hf O O O O Hf O O Hf O Hf Hf Hf O O Hf Hf O Hf Hf O O O O Hf O O O O O O O O O O O Sn O Sn O Sn O O O Sn O O Ca O O O O Ca Sn Sn O", "tags": "1000001001111010101000100000111111001100000110100011111111101111011010001222122122122221111112211121212112121222112111222112211122122121112212211111111111111111111111", "positions_angstrom": [[4.279, 5.932, 11.741], [4.351, 6.326, 8.76], [2.448, 8.462, 7.911], [2.838, 4.144, 6.071], [7.627, 9.33, 5.213], [5.653, 1.527, 7.661], [5.232, 0.704, 8.952], [7.677, 0.293, 5.908], [6.146, 0.677, 6.341], [1.639, 4.514, 13.028], [8.365, 6.76, 12.643], [3.815, 6.388, 10.259], [3.299, 6.59, 12.823], [7.079, 5.138, 6.014], [5.249, 1.192, 12.007], [1.261, 4.443, 6.321], [1.743, 4.076, 10.331], [0.442, 7.311, 6.262], [4.523, 9.508, 10.813], [1.574, 8.473, 6.528], [0.241, 3.421, 5.52], [9.214, 2.897, 5.836], [7.485, 4.661, 11.157], [8.537, 1.519, 5.177], [8.112, 7.9, 5.844], [5.745, 7.101, 8.602], [7.882, 7.853, 7.464], [10.353, 6.924, 7.713], [9.646, 3.685, 9.968], [0.578, 0.134, 11.147], [0.102, 7.525, 9.212], [9.62, 10.195, 10.478], [7.394, 6.231, 11.47], [0.158, 6.109, 10.009], [7.291, 6.694, 8.454], [4.309, 4.074, 6.75], [8.696, 9.972, 11.753], [6.593, 1.886, 12.66], [3.362, 9.729, 8.259], [4.557, 2.524, 7.062], [8.149, 4.062, 5.452], [8.451, 0.153, 7.326], [8.473, 1.536, 8.194], [9.679, 8.765, 9.699], [4.002, 10.413, 9.55], [7.405, 5.312, 7.605], [1.533, 8.285, 9.231], [3.285, 7.091, 7.826], [7.002, 2.208, 8.264], [9.685, 7.836, 5.409], [2.773, 9.259, 19.013], [8.647, 3.577, 11.28], [7.832, 6.811, 9.976], [3.941, 4.298, 11.788], [9.518, 3.896, 12.579], [1.99, 0.817, 11.438], [4.508, 10.279, 12.268], [9.156, 0.952, 9.556], [7.016, 10.008, 18.034], [4.376, 4.826, 8.184], [2.383, 3.815, 11.776], [5.827, 6.411, 11.882], [1.99, 2.262, 12.129], [0.459, 4.568, 9.494], [0.984, 4.418, 7.941], [2.867, 0.93, 10.098], [8.242, 9.628, 15.295], [9.368, 2.627, 7.434], [-0.24, 1.415, 14.189], [7.318, 6.586, 5.279], [1.026, 5.926, 5.683], [5.529, 4.662, 5.824], [0.017, 10.123, 19.581], [2.902, 6.839, 21.967], [5.39, 1.593, 23.726], [2.903, 10.339, 21.968], [5.744, 3.293, 19.717], [5.432, 6.84, 21.769], [0.185, 6.835, 21.79], [4.782, 6.67, 18.116], [5.389, 5.091, 23.723], [2.59, 1.586, 23.787], [1.412, 8.525, 19.776], [7.83, 8.587, 23.789], [0.144, 5.086, 23.746], [5.39, 8.596, 23.719], [8.159, 3.332, 21.974], [6.006, 8.57, 16.102], [3.235, 1.703, 18.065], [0.175, 6.828, 19.644], [3.941, 8.879, 20.11], [6.99, 4.822, 19.334], [4.997, 9.577, 13.626], [5.432, 10.346, 21.765], [1.441, 6.837, 23.37], [1.909, 10.724, 18.92], [2.762, 5.544, 14.64], [8.135, 8.674, 17.183], [9.277, 1.584, 22.269], [8.181, 5.272, 17.332], [6.682, 10.338, 23.354], [2.565, 8.291, 17.707], [0.186, 10.338, 21.788], [1.596, 3.662, 15.357], [1.596, 5.252, 19.498], [1.441, 3.335, 23.369], [3.35, 7.486, 15.155], [9.274, 5.084, 22.272], [6.513, 8.561, 20.107], [6.682, 6.837, 23.356], [1.441, 10.337, 23.37], [8.159, 10.335, 21.972], [6.876, 3.952, 16.717], [1.581, 2.999, 18.223], [5.434, 3.336, 21.766], [0.154, 3.432, 19.674], [9.526, 3.659, 17.987], [4.223, 1.642, 19.999], [6.682, 3.334, 23.355], [2.59, 8.587, 23.786], [4.021, 5.089, 22.25], [0.65, 4.57, 16.883], [6.122, 6.707, 19.707], [0.186, 3.331, 21.787], [2.905, 3.338, 21.97], [5.704, 10.277, 19.565], [5.392, 3.082, 15.654], [-0.324, 6.24, 17.758], [4.02, 8.59, 22.248], [4.022, 1.589, 22.249], [3.79, 1.886, 16.225], [0.145, 8.588, 23.746], [7.828, 5.084, 23.787], [9.619, 5.114, 20.214], [9.275, 8.587, 22.272], [4.455, 5.149, 20.188], [-0.674, 1.579, 19.982], [4.178, 10.173, 18.073], [0.146, 1.588, 23.746], [7.832, 1.583, 23.788], [9.649, 9.9, 17.817], [8.159, 6.836, 21.977], [2.588, 5.088, 23.784], [4.417, 4.684, 15.048], [8.321, 6.883, 15.87], [6.488, 1.334, 16.098], [0.146, 3.359, 14.044], [0.844, 6.455, 14.623], [3.362, 5.232, 18.515], [7.722, 2.252, 11.547], [9.48, 6.887, 14.283], [2.421, 5.554, 16.832], [7.554, 7.021, 18.236], [4.407, 3.524, 18.139], [9.202, 10.36, 13.623], [6.783, 1.659, 19.477], [9.604, 4.532, 15.482], [8.16, 1.511, 17.687], [9.451, 8.456, 20.139], [-0.202, 8.711, 13.797], [6.111, 2.934, 13.755], [2.846, 10.382, 12.5], [2.057, 8.383, 13.61], [6.305, 10.213, 15.028], [4.237, 8.066, 16.748], [7.297, 0.661, 13.51]]}, "run_times": ["melt and quench of 2 cells with the learned potential PET-MAD, 64 runs (166 atoms): 2,030 to 5,473 s each on 4 vCPUs (AMD EPYC, Intel Xeon).", "r²SCAN relaxation, 126 runs (166 atoms): 122 to 878 s each on 16 vCPUs (AMD EPYC, Intel Xeon).", "HSE06 single point, 4 runs (166 atoms): 543 to 712 s each on 16 vCPUs (AMD EPYC, Intel Xeon)."]}